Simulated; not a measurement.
{"formula": "CaSb2O6", "space_group": "P-31m", "property": "band gap", "method": {"name": "HSE06, without phonons or spin–orbit coupling, but for the values that name the coupling", "program": "dft"}, "notes": ["HSE06's band edges were sought on its k-mesh, at points where the ground state's bands lie at or near their edges, and where its own levels pointed to a narrower gap. So a place that symmetry doesn't fix is usually taken from those bands, and is only rough.", "The change that spin–orbit coupling makes to the gap is from HSE06 made self-consistent with it.", "Coordinates of k are in the reciprocal axes of the conventional cell."], "values": {"band_gap_eV": 4.78, "gap_type": "indirect", "valence_top_at": "near k = (0.34, 0.32, 0.25)", "conduction_bottom_at": "Γ", "least_direct_gap_eV": 5.1, "least_direct_gap_at": "Γ", "band_gap_with_spin_orbit_eV": 4.79, "least_direct_gap_with_spin_orbit_eV": 5.11}, "measured": ["Measured: band gap 5.0 eV (powder, optical).", "Measured: band gap 3.6 eV (layered structure)."], "structure": {"cell": {"a": 5.257, "c": 5.031}, "sites": [["Ca", "1a", 0, 0, 0], ["Sb", "2d", "1/3", "2/3", 0.5], ["O", "6k", 0.3682, 0, 0.2832]], "relaxed_in": "r²SCAN", "starting_structure": "a measured one from the Crystallography Open Database"}, "ground_state": {"method": "r²SCAN", "program": "dft", "energy_above_hull_meV_per_atom": 0, "band_gap_eV": 3.66, "band_gap_with_spin_orbit_eV": 3.67, "magnetic_order": "none"}, "notes_on_the_results": {"on_the_method": {"known_error": "In our tests on crystals other than halides to which it gave 4 to 6 eV, HSE06 missed 14 measured band gaps by 0.4 eV on average, nearly always too narrow, and 28 edges of absorption by as much, either way."}}, "run_times": {"this_property": ["HSE06 single point with band energies, 2 runs (9 atoms, 4×4×4 k-mesh): 12 s (bands at 1 k-point) and 19 s (bands at 2 k-points) on 16 vCPUs (Intel Xeon).", "HSE06+SOC single point with band energies (9 atoms, 4×4×4 k-mesh, bands at 1 k-point): 61 s on 16 vCPUs (AMD EPYC).", "Together these used 25 vCPU-minutes."]}}